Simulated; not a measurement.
{"formula": "Ru2NbIn", "space_group": "Fm-3m", "property": "plasma frequency and Fermi velocity", "method": {"name": "r²SCAN", "program": "The DFT code and BoltzTraP2 26.3.1", "known_error": "In our tests on 28 metals, its plasma frequencies missed the measured ones by 13% in the median and were mostly too high, most of all in the magnets Fe and FeSn, at 1.7 and 2.6 times the measured."}, "notes": ["BoltzTraP2 interpolated the bands from 680 irreducible k-points. The sums over the Fermi surface are at 300 K, without spin–orbit coupling. The plasma frequency is Drude's, unscreened. All electrons are taken to have one mean free path λ, which isn't calculated. Correlations that make electrons heavier are left out."], "caution": "Some of these results are doubtful; see the notes after them.", "structure": {"cell": {"a": 6.34}, "sites": [["Ru", "8c", 0.25, 0.25, 0.25], ["Nb", "4a", 0, 0, 0], ["In", "4b", 0.5, 0.5, 0.5]], "relaxed_in": "r²SCAN", "starting_structure": "a calculated one from the Open Quantum Materials Database"}, "values": {"plasma_frequency_eV": 1.01, "rms_fermi_velocity_1e5_m_per_s": 3.85, "resistivity_times_mean_free_path_1e-16_ohm_m2": 193}, "ground_state": {"method": "r²SCAN", "program": "dft", "energy_above_hull_meV_per_atom": 0, "magnetic_order": "none"}, "notes_on_the_results": {"notes": ["On their own k-mesh, these sums have 0.042 states per eV and atom at the Fermi level.", "In this method it has few carriers, whose number rests on a slight overlap of the bands, so these figures are only rough."]}, "run_times": {"this_property": ["r²SCAN single point with band energies, 7 runs (4 atoms, 9×9×9 k-mesh): from 6 s (bands at 56 k-points) to 13 s (bands at 320 k-points) on 4 vCPUs (AMD EPYC), summing to 66 s.", "BoltzTraP2, band interpolation and Boltzmann transport, 4 runs (4 atoms, 5 bands): from 4 s (56 irreducible k-points) to 12 s (680 irreducible k-points) on 4 vCPUs (Intel Xeon), summing to 28 s.", "Together these used 6.3 vCPU-minutes."]}}